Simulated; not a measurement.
{"step": "Mo(OH)* → Mo* + OH*", "face": "β-Mo₂N(001)", "about": "Part of a network of reactions for the thermal atomic layer deposition of Mo2N on itself. The slab was cut from the crystal at rev-vdW-DF2's lattice (a = 4.244, c = 7.987 Å), and is 10.3 Å thick, with its lowest 67% of atoms held and Mo and N outermost. In rev-vdW-DF2 it had the lowest surface energy of 12 endings with the film's own formula, of 8 low-index faces that aren't polar, each in its smallest cell. In rev-vdW-DF2's tests of this slab with Cl, CO and an adatom, a finer k-mesh than the energies' moved an energy of adsorption by up to 0.03 eV (1.3%), a wider cell (where the site was the same) by 0.01 eV (0.4%), and more held layers by 0.01 eV (0.6%), where the percentages are of those energies' mean size. In rev-vdW-DF2 3.5% of the bulk crystal's phonon modes are imaginary, down to 125i cm⁻¹, so it may distort, though this slab didn't. By that functional's static energies this ending would take up more N wherever the film is stable, so a lone fragment here binds to a face that would probably be partly covered. Vibrations are taken on a rigid slab, so by the reduced mass the stretch of a bond to one of its N, other than H's, can be a quarter or more too low. The film is taken to be this form of the crystal, though it may grow in another, or be amorphous.", "method": "Plane-wave PAW DFT in our DFT code. rev-vdW-DF2 made the structures and vibrations, from starts that learned potentials proposed, and r²SCAN+rVV10, optB88-vdW and RPBE are single points on those structures. optB88-vdW is close kin to rev-vdW-DF2, so their agreement shows little, and RPBE has no dispersion, so it binds large fragments too weakly. A star marks what is adsorbed. Each fragment is alone in its cell on a clean face, where a film that grows is crowded and rough. Energies are electronic, with no zero-point energy unless they say so. The slab is Mo72N36, with its lowest 72 atoms held, in a cell of 1.08 nm² by 25 Å, with a dipole correction. Its k-mesh is 2×2 shifted for structures and 3×3 shifted for energies, which are extrapolated from a Gaussian smearing of 0.2 eV. Each energy had a search for lower electronic states. rev-vdW-DF2's also tested for a magnet, and the other methods have spin only where it found one. Wavenumbers are with the slab held still, so by the reduced mass the stretch of a bond to one of its atoms is too low, by up to about half where that atom is much the lighter. Reactants and products are each at their lowest found, and apart, from runs that aren't among those timed here. Atoms count as bonded within 1.22 times the sum of their covalent radii plus 0.1 Å, and hollows of different stacking aren't told apart.", "search": "The learned potential PET-MAD began 18 scans and 40 guesses with the bonds half made, and refined the lowest, which it also tried at 24 other places. Another learned potential climbed from 32 copies of the lowest tops. DFT tried 4 of the lowest paths, and a lower one may exist. Moves between sites and conformers are taken to be faster than the step. One calculator jumped between all these structures, which is the likely cause of any warning on its trajectory's energy.", "known_errors": ["Against 15 barriers of small molecules on Ru, Rh, Ir and NiAl, derived from measurements (three are those of functionals that match molecular beams, one of them RPBE), the mean absolute error was 0.41 eV (46% of the mean size) in rev-vdW-DF2, 0.50 (55%) in r²SCAN+rVV10, 0.35 (39%) in optB88-vdW and 0.16 (18%) in RPBE. On average rev-vdW-DF2 put the 7 from the gas 0.56 eV (77%) too low, the 5 splittings on the surface 0.29 eV (31%) too low and the 3 recombinations 0.28 eV (22%) too high. In rev-vdW-DF2, 29 differences between them of over 0.2 eV (0.87 on average) were 58% off, and 86% had the right sign. So rev-vdW-DF2 missed our pass mark (0.2 eV and 25%, with differences under 50% off and 85% right in sign). RPBE met it. Trends between faces are barely tested. No measured case had a halogen, a precursor or a large ligand, or was on Mo or a silicide.", "In all 26 whole reactions that were checked against tabulated enthalpies (of metal halides, carbonyls and RuO₄), all four methods put the way from the gaseous precursor to the film too far uphill, by a mean 1.6 to 1.9 eV a molecule (47% to 57% of the mean size). Their spread doesn't show this error, and how it's shared among the steps is unknown.", "A random 162 steps were searched again on PET-MAD alone, about three times as hard and from another seed. In rev-vdW-DF2 its top was over 0.1 eV lower (about 14% of a typical barrier) in 24, and that much higher in 11. Only 10 of the lower ones were converged saddles that lead to the products, and those were at most 0.5 eV lower.", "As a test of the program alone, VASP made r²SCAN+rVV10 single points on the same structures for 1099 steps of smaller fragments without spin. Its barriers differed from our DFT code's by a mean 0.004 eV (0.6% of their mean size), and by at most 0.03."], "outcome": "The top is a saddle that was converged on DFT's forces, with a negative curvature along its mode. DFT relaxations from its two sides gave the structures before and after it. Those could stop at 0.05 eV/Å, so either may be a shelf and no true minimum.", "top_above_the_reactants_eV": {"rev-vdW-DF2": 0.92, "r²SCAN+rVV10": 0.93, "optB88-vdW": 0.9, "RPBE": 1.17, "range": "0.27 eV, 28% of their mean size (0.03 eV without RPBE)"}, "reaction_energy_eV": {"rev-vdW-DF2": 0.71, "r²SCAN+rVV10": 0.82, "optB88-vdW": 0.69, "RPBE": 0.99, "range": "0.30 eV, 37% of their mean size (0.13 eV without RPBE)", "signs": "agree"}, "rates": {"about": "By transition-state theory, at kT/h over the highest in free energy of the top and the two sides, with no tunnelling, diffusion or count of equivalent paths. Where two fragments meet, a constant is per site, and is to be multiplied by both coverages. The adsorbate's atoms vibrate harmonically on a rigid slab, with imaginary modes and those under 50 cm⁻¹ raised to that, which understates the entropy of what is loosely bound.", "°C": [200, 300, 400], "forward": {"rev-vdW-DF2_zero_point_change_to_the_top_eV": 0.01, "rev-vdW-DF2_prefactor_over_the_top_at_300_°C_per_s": "7.0e+11", "log10_rate_constant_per_s": {"rev-vdW-DF2": [2.0, 3.7, 4.9], "r²SCAN+rVV10": [1.9, 3.6, 4.8], "optB88-vdW": [2.2, 3.9, 5.0], "RPBE": [-0.7, 1.5, 3.0], "range": [2.9, 2.4, 2.0], "range_without_RPBE": [0.3, 0.3, 0.2]}}, "backward": {"rev-vdW-DF2_zero_point_change_to_the_top_eV": -0.02, "rev-vdW-DF2_prefactor_over_the_top_at_300_°C_per_s": "4.3e+12", "log10_rate_constant_per_s": {"rev-vdW-DF2": [10.6, 10.9, 11.2], "r²SCAN+rVV10": [11.7, 11.9, 12.0], "optB88-vdW": [10.6, 11.0, 11.2], "RPBE": [11.0, 11.3, 11.5], "range": [1.1, 1.0, 0.8], "range_without_RPBE": [1.1, 1.0, 0.8]}}}, "in_rev-vdW-DF2": {"apart": {"Mo(OH)*": "Mo to 5 Mo", "Mo*": "Mo to 5 Mo", "OH*": "O to 2 Mo"}, "along_the_path": {"before": {"eV_against_the_top_on_the_structures_mesh": -0.7, "parting_Mo1–O2_Å": 2.07, "bonded": "Mo to 5 Mo; O to 1 Mo"}, "top": {"eV_against_the_top_on_the_structures_mesh": 0.0, "parting_Mo1–O2_Å": 2.94, "bonded": "Mo to 5 Mo; O to 1 Mo"}, "after": {"eV_against_the_top_on_the_structures_mesh": -0.17, "parting_Mo1–O2_Å": 3.49, "bonded": "Mo to 5 Mo; O to 2 Mo"}}, "at_the_top": {"bonds_to_the_slab_Å": {"Mo1–Mo(s)": [2.38, 2.53, 2.57, 2.71, 3.21], "O2–Mo(s)": [2.06]}, "own_bonds_Å": {"O2–H3": 0.98}, "bader_charge_e": -0.57, "bader_charges_e": {"Mo1": 0.05, "O2": -1.14, "H3": 0.52}, "work_function_eV": {"clean": 4.15, "with_it": 3.99}, "d_band_centre_of_the_bonded_atoms_when_clean_eV": -0.33, "largest_move_of_a_slab_atom_Å": 0.24, "wavenumbers_cm-1": "142i 85 114 170 182 445 453 688 3614", "structure_Å": "Mo1 0.00 0.00 1.16; O2 -1.84 2.24 1.62; H3 -2.71 2.20 2.06; Mo(s) -0.10 -0.23 -2.05; Mo(s) -1.58 -1.70 -0.24; Mo(s) 1.43 1.27 -0.25; Mo(s) -1.71 1.29 -0.20; Mo(s) 1.35 -1.70 -0.22"}}, "run_times": ["a search for a fragment's poses with the learned potential PET-MAD (111 atoms): 211 s on 16 vCPUs (AMD EPYC).", "a search for a step's saddles with the learned potential PET-MAD (111 atoms): 708 s on 16 vCPUs (Intel Xeon).", "rev-vdW-DF2 search for a saddle and its ends in our DFT code, with the learned potential PET-MAD choosing the steps, 2 runs (111 atoms): 1,124 to 1,250 s each on 16 vCPUs (AMD EPYC, Intel Xeon).", "rev-vdW-DF2 relaxation of a slab in our DFT code (108 atoms): 56 s on 16 vCPUs (AMD EPYC).", "rev-vdW-DF2 single point on a slab in our DFT code, with a search for lower electronic states, 3 runs (108 to 111 atoms): 35 to 473 s each on 16 vCPUs (AMD EPYC, Intel Xeon).", "r²SCAN+rVV10 single point on a slab in our DFT code, with a search for lower electronic states, 2 runs (108 to 111 atoms): 182 to 332 s each on 16 vCPUs (AMD EPYC, Intel Xeon).", "optB88-vdW single point on a slab in our DFT code, with a search for lower electronic states, 2 runs (108 to 111 atoms): 86 to 247 s each on 16 vCPUs (AMD EPYC, Intel Xeon).", "RPBE single point on a slab in our DFT code, with a search for lower electronic states, 2 runs (108 to 111 atoms): 68 to 180 s each on 16 vCPUs (AMD EPYC, Intel Xeon).", "searches for saddles and their ends with a learned potential, and not DFT (111 atoms): 15 s on one shared H100.", "rev-vdW-DF2 force constants of an adsorbate by finite differences in our DFT code (111 atoms): 1,453 s on 16 vCPUs (Intel Xeon)."]}